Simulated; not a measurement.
{"formula": "TaGeAs", "space_group": "P4/nmm", "property": "electric field gradients and quadrupole couplings", "method": {"name": "r²SCAN", "program": "dft", "known_error": "In our tests on 74 crystals, 83 quadrupole couplings of various elements lay typically 10% from the measured ones, and within 25% four times in five, though small ones can be far off."}, "notes": ["The gradients are for atoms at rest. Vzz is the tensor's principal value of largest size. A coupling is the size of eQVzz/h, for the isotope's tabulated quadrupole moment Q (Stone, IAEA, INDC(NDS)-0833, 2021).", "Spin–orbit coupling is left out, which can move the gradients at and beside Ta. In our tests it moved some heavy elements' by next to nothing, and Bi's in Bi₂Se₃ by over half."], "caution": "Some of these results are doubtful; see the notes after them.", "values": {"sites": {"Ta": {"Vzz_1e21_V_per_m2": -18.6, "asymmetry": 0.0, "isotope": "181Ta", "quadrupole_coupling_size_MHz": 1428, "highest_NQR_line_MHz": 306}, "Ge": {"Vzz_1e21_V_per_m2": -12.3, "asymmetry": 0.0, "isotope": "73Ge", "quadrupole_coupling_size_MHz": 58.5, "highest_NQR_line_MHz": 9.75}, "As": {"Vzz_1e21_V_per_m2": -1.95, "asymmetry": 0.0, "Vzz_axis": "along c (towards a neighbouring Ta)", "isotope": "75As", "quadrupole_coupling_size_MHz": 14.7, "highest_NQR_line_MHz": 7.35}}}, "structure": {"origin_choice": 2, "cell": {"a": 3.588, "c": 7.89}, "sites": [["Ta", "2c", 0.25, 0.25, 0.2622], ["Ge", "2a", 0.75, 0.25, 0], ["As", "2c", 0.25, 0.25, 0.6102]], "relaxed_in": "r²SCAN", "starting_structure": "a calculated one, made by putting other elements into a structure from the Materials Project or the Crystallography Open Database and relaxing it with the learned potential PET-OMat"}, "ground_state": {"method": "r²SCAN", "program": "dft", "energy_above_hull_meV_per_atom": 33, "magnetic_order": "none"}, "notes_on_the_results": {"notes": ["By Löwdin's projections, As's p orbital along the axis of Vzz holds 1.21 electrons, and the two across it 1.18 each on average. These counts move charge from anions to cations, so they compare only between sites with like neighbours, and to about 0.03 electron. In our tests an imbalance of under 0.2 electron followed the gradient poorly.", "At Ta and Ge, a coarser mesh of k-points may change the gradient by up to a quarter, or by 0.04 × 10²¹ V/m² where it is small."]}, "run_times": {"this_property": ["r²SCAN single point with electric field gradients (6 atoms, 3,888 k-points): 11 s on 16 vCPUs (AMD EPYC).", "r²SCAN single point with electric field gradients (6 atoms, 1,800 k-points): 19 s on 4 vCPUs (AMD EPYC).", "r²SCAN single point (6 atoms, 968 k-points): 15 s on 4 vCPUs (AMD EPYC).", "Together these used 5.2 vCPU-minutes."]}}